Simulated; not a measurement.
{"formula": "La3Ir3O11", "space_group": "Pn-3", "property": "Mössbauer parameters", "of": {"nucleus": "193Ir"}, "method": {"name": "r²SCAN", "program": "dft", "known_error": "These runs use the DFT code's usual PAW data, as the ground state did."}, "notes": ["The hyperfine field rests on the calculated magnetic order, leaves out its orbital and dipolar parts, which can be as large, and isn't given as a value. It has hardly been tested at this nucleus, and may be several times off.", "Spin–orbit coupling is left out, which can move the gradients at and beside Ir. In our tests it moved some heavy elements' by next to nothing, and Bi's in Bi₂Se₃ by over half.", "The gradients are those of the magnetic state, whose order, uneven filling of the orbitals or slight distortion can give a site a gradient or an asymmetry that the structure's symmetry forbids.", "The gradient at Ir depends on how its open d shell is filled, which spin–orbit coupling, left out here, can change. In our tests on four salts of Fe with nearly degenerate d orbitals, the splittings were mostly 1.6 to 3 times too large.", "A range runs over a site's atoms, which the magnetic state makes differ.", "The remaining notes are on the crystal's structure and ground state.", "Without a U, r²SCAN can turn an insulating oxide or halide with moments into a metal.", "The magnetic orders were compared without spin–orbit coupling, which is strong on Ir, and can change which is lowest.", "r²SCAN can give a metal moments that are too large, or that the real one lacks, and can choose the wrong order."], "caution": "The crystal's structure or ground state is in some doubt; see the notes after the results.", "structure": {"origin_choice": 2, "cell": {"a": 9.501}, "sites": [["La", "4b", 0, 0, 0], ["La", "8e", 0.3863, 0.3863, 0.3863], ["Ir", "12g", 0.0926, 0.75, 0.25], ["O", "8e", 0.1444, 0.1444, 0.1444], ["O", "12f", 0.614, 0.25, 0.25], ["O", "24h", 0.042, 0.0852, 0.747]], "relaxed_in": "r²SCAN", "starting_structure": "a measured one from the Crystallography Open Database"}, "values": {"sites": {"Ir": {"isomer_shift_mm_per_s": {"from": -0.77, "to": -0.67}, "quadrupole_splitting_mm_per_s": {"from": -3.39, "to": -3.16}, "Vzz_1e21_V_per_m2": {"from": -20.7, "to": -18.6}, "asymmetry": {"from": 0.63, "to": 0.8}, "Vzz_axis": "along ⟨100⟩", "contact_hyperfine_field_T": null}}}, "ground_state": {"method": "r²SCAN", "program": "dft", "energy_above_hull_meV_per_atom": 0, "magnetic_order": "ferrimagnetic", "kind_of_order_is_decided_in_this_method": false}, "notes_on_the_results": {"notes": ["The parameters are for atoms at rest. Velocities are for the γ ray of 73 keV. The splitting has the sign of eQVzz, for the ground level's tabulated quadrupole moment Q of +751 mb (Stone, IAEA, INDC(NDS)-0833, 2021).", "At Ir the calculation gives a contact hyperfine field of −39.6 to +25.6 T, counted as positive along the crystal's net spin moment.", "By Löwdin's projections in the DFT code, Ir's d orbitals hold 6.96 electrons, and dxy + dx²−y² − (dxz + dyz)/2 − dz² is −0.31, with z along the axis of Vzz. These counts move charge from anions to cations, so they compare only between sites with like neighbours, and to about 0.03 electron. A positive imbalance makes Vzz more positive, but uneven p orbitals, which aren't counted, often outweigh it.", "The isomer shift is against Ir metal, from the density at the nucleus by a straight line that is fitted to the measured shifts of 7 sites. So few sites make the known error itself unsure, and five of them are complex ions, which we calculated in salts of our own choice.", "The remaining notes are on the crystal's structure and ground state.", "The magnetic order is undecided, since the lowest states are too close to rank with confidence."]}, "run_times": {"this_property": ["r²SCAN single point with electric field gradients (68 atoms, 128 k-points, spin-polarised): 3.4 min on 16 vCPUs (Intel Xeon).", "r²SCAN single point with electric field gradients on a coarser k-mesh as a check (68 atoms, 54 k-points, spin-polarised): 75 s on 16 vCPUs (Intel Xeon).", "r²SCAN single point (68 atoms, 108 k-points, spin-polarised): 4.5 min on 16 vCPUs (AMD EPYC).", "Together these used 2.4 vCPU-hours."]}}